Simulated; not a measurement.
{"formula": "CoNi2", "space_group": "Pm", "property": "magnetic moments under pressure", "method": {"name": "r²SCAN, from cells of slightly less and more volume with the shape and atoms relaxed, at 0 K", "program": "dft", "known_error": "In our tests of r²SCAN on three strongly magnetic metals, the net moment's fall with pressure was within 12% of the measured one in two of them, but three times too small in YFe₂, and in 29 crystals whose d ln m/d ln V was 1 or more, another meta-GGA found no magnetic order in half, and typically differed by a factor of two in the rest."}, "notes": ["The remaining notes are on the crystal's structure and ground state.", "r²SCAN puts the magnetic metals Cr, Fe and Co too low in energy beside many of their compounds, so one that has been made can seem unstable, most of all where that element is among its competing phases.", "r²SCAN can give a metal moments that are too large, or that the real one lacks, and can choose the wrong order."], "structure": {"cell": {"a": 4.289, "b": 2.456, "c": 6.205, "beta": 103.66}, "sites": [["Co", "1a", 0, 0, 0], ["Co", "1b", 0.2784, 0.5, 0.3272], ["Ni", "1a", 0.2221, 0, 0.6625], ["Ni", "1a", 0.7785, 0, 0.3302], ["Ni", "1b", 0.4992, 0.5, 0.997], ["Ni", "1b", 0.7227, 0.5, 0.6646]], "relaxed_in": "r²SCAN", "starting_structure": "a calculated one from the Alexandria database"}, "values": {"log_moment_slope_with_log_volume": 0.54, "hydrostatic_bulk_modulus_GPa": 220}, "ground_state": {"method": "r²SCAN", "program": "dft", "energy_above_hull_meV_per_atom": 37, "magnetic_order": "ferromagnetic"}, "notes_on_the_results": {"notes": ["With 2% less and more volume (steps of 0.02 in ln V), and the shape and atoms relaxed, in the same magnetic order, the pressure changes by +4.61 and −4.19 GPa, which is a bulk modulus of 220 GPa. Each 1% of volume changes a by 0.33%, b by 0.33% and c by 0.34%, and the angles too.", "The integral of the spin density's size, which is 1.33 μB per atom, changes by −1.13% when squeezed and by +1.05% when stretched, so d ln m/d ln V is 0.54. The net moment changes by −0.032 and +0.028 μB per formula unit.", "The remaining notes are on the crystal's structure and ground state.", "Another structure of this formula, one from Alexandria in space group Immm, lies 31 meV per atom below the crystal."]}, "run_times": {"this_property": ["r²SCAN relaxation in a fixed cell, 9 runs (6 atoms, 1,320 k-points, spin-polarised): from 39 s (3 steps) to 1.9 min (4 steps) on 16 vCPUs, summing to 11 min."]}}